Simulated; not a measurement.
{"formula": "ZnSiN2", "space_group": "Pna2_1", "property": "barrier to an ion's migration", "of": {"ion": "Zn", "charge": 2, "mechanism": "interstitial", "path": "the easiest that leads in all three directions"}, "method": {"name": "r²SCAN in a supercell, on paths from nudged elastic bands in the learned potential PET-MAD", "program": "The DFT code, with UPET 0.3.1 and ASE 3.30 for the paths", "known_error": "For insulators' own interstitials we have compared only four barriers with measurements, and plain r²SCAN was 0.2 to 0.4 eV too low for F in three fluorites, and 0.06 for Ag in AgBr."}, "notes": ["The barrier is the least energy, above the lowest form of one isolated interstitial, at which the hops that were found join into one network in three directions. The energy to make the interstitial, its binding to other defects, and zero-point motion are left out.", "The supercell has 64 atoms and repeats every 9.6 Å, with the crystal's lattice held. The interstitial is made by adding Zn²⁺, against a uniform background charge, so no polaron goes with it.", "The potential's own values, the hops' lengths and the size corrections come from structures that the learned potential PET-MAD relaxed and DFT didn't. The potential was trained on r²SCAN, and has no notion of charge.", "Each energy has its own size correction, for the strain between the defect and its periodic copies, which the potential finds in a cell of 256 atoms.", "The ions may move in turn, so at the saddle the one that moves farthest needn't be in the bottleneck.", "Fixed settings of the search for hops, unless a run says otherwise: BFGS relaxes the defect's forms to 0.015 eV/Å or for 150 steps, whichever comes first. A band starts with 5 to 9 images between its ends, and has springs of 1 eV/Å² and the improved tangent. FIRE moves it to 0.3 eV/Å or for 25 steps, and then, with its top image climbing and looser limits for the others, to 0.04 eV/Å or for 80 steps. A band that passes a resting place is split there. A top image that hasn't settled is then moved on its own, by BFGS. A hop is given up if its ends relax to other places, if over 0.12 eV/Å is left on its top image, or if an atom jumps over 2.2 Å between images. In a larger cell BFGS relaxes each form and saddle to 0.01 eV/Å or for 110 steps, with a saddle kept from moving along its band. Any band still running 120 minutes into the search is stopped, and so is any relaxation at 180 minutes.", "Fixed settings of DFT's correction of a hop: it takes up to 10 quasi-Newton steps, which start from the potential's force constants and move no atom over 0.2 Å. They end once the next is predicted to change the energy by under 0.02 eV, or 0.06 after the last that is allowed, and that change is added. A saddle whose first forces reach 0.15 eV/Å (rms) is also tested by a step off it, if any step is left.", "The remaining notes are on the crystal's structure and ground state.", "The gap in r²SCAN is typically 20 to 30% too narrow, by our tests."], "caution": "Some of these results are doubtful; see the notes after them.", "structure": {"cell": {"a": 5.235, "b": 6.254, "c": 5.022}, "sites": [["Zn", "4a", 0.0836, 0.1245, 0], ["Si", "4a", 0.0727, 0.6251, 0.001], ["N", "4a", 0.0555, 0.5988, 0.3469], ["N", "4a", 0.1077, 0.1519, 0.4055]], "relaxed_in": "r²SCAN", "starting_structure": "a calculated one from the Materials Project"}, "values": {"barrier_in_all_three_directions_eV": 0.25, "hops_calculated_in_DFT": [{"between": "form A and form C", "atoms_move_by_Å": [1.67, 1.45], "saddle_above_the_lowest_form_eV": 0.17}, {"between": "form A and form C", "atoms_move_by_Å": [0.95, 0.77], "saddle_above_the_lowest_form_eV": 0.19}, {"between": "form B and form C", "length_Å": 1.03, "saddle_above_the_lowest_form_eV": 0.23}, {"between": "form A and form C", "atoms_move_by_Å": [2.31, 0.95], "saddle_above_the_lowest_form_eV": 0.25}, {"between": "form A and form B", "atoms_move_by_Å": [1.72, 0.86], "saddle_above_the_lowest_form_eV": 0.36}], "energy_above_the_lowest_form_eV": {"form A": 0.0, "form B": 0.14, "form C": 0.17}, "neighbours_of_the_ion_that_moves_farthest": {"at_the_limiting_saddle": "2 N at 1.90 to 1.95 Å, 1 more N at 2.24 Å and 2 Si at 2.54 to 2.75 Å", "nearest_other_atom_there": "Zn at 2.26 Å", "nearest_N_there_had_they_not_moved": "1.76 to 1.97 Å"}, "size_correction_in_the_barrier_eV": -0.05, "by_the_learned_potential_alone": {"barrier_in_all_three_directions_eV": 0.37, "energies_along_the_limiting_hop_without_size_correction_eV": [0.0, 0.15, 0.36, 0.43, 0.17, 0.26, 0.23, 0.2, 0.13], "limiting_hop_bows_by_Å": 0.8}}, "ground_state": {"method": "r²SCAN", "program": "dft", "energy_above_hull_meV_per_atom": 0, "magnetic_order": "none"}, "notes_on_the_results": {"notes": ["As the potential relaxes it, without DFT, the interstitial can rest in several forms. Form A is at (0.34, 0.37, 0.17), with 4 N at 1.94 to 2.26 Å, 1 more N at 2.34 Å and 3 Si at 2.42 to 2.76 Å. Form B, which is 0.13 eV higher, is a pair of Zn atoms 2.26 Å apart, in place of one on a site of Zn. Form C, which is 0.15 eV higher, is a pair of Zn atoms 2.25 Å apart, in place of one on a site of Zn.", "The path passes a resting place that DFT didn't calculate, and that the potential, on a structure that it alone relaxed, puts within 0.17 eV of the lowest form. If DFT had it lower than that form, the barrier would be higher by the difference.", "In the potential, and before any correction for the cell's size, the limiting hop has a resting place on the way, 0.25 eV below the saddle.", "On the potential's interstitial and saddle, r²SCAN found forces of 0.11 eV/Å (rms). Relaxing them in r²SCAN moved atoms by up to 0.07 Å. That took 1 step for the interstitial and 1 step for the saddle.", "The limiting hop has another hump, at 0.26 eV in the potential, which DFT didn't calculate, so the barrier may be higher.", "The easiest path, which crosses the crystal along ⟨011⟩, or along a like direction in a separate row, takes 0.19 eV, by a calculation that rests partly on structures which only the potential relaxed.", "In the supercell the potential has 0.27 eV for the saddle that limits its own easiest path, and on the same structures, with no atom moved, a second potential, PET-OMat, has 0.13 eV.", "The search follows a limited number of forms and hops, and can miss a lower path. Of 18 candidate hops, 14 were followed to a saddle, and 6 of those proved to be several hops in a row."]}, "run_times": {"this_property": ["The learned potential PET-MAD, relaxations and nudged elastic bands for an interstitial's hops (65 atoms, at least 14 paths, minima and saddles relaxed again with 257 atoms): 20 min on 16 vCPUs (AMD EPYC).", "The learned potential PET-MAD, finite-difference Hessian to precondition DFT's steps, 8 runs (65 atoms): 40 to 51 s each on 4 vCPUs (AMD EPYC), summing to 6.3 min.", "r²SCAN single point, 16 runs (65 atoms, 1 k-point, charged cell): 7 to 9 s each on 4 vCPUs (AMD EPYC), summing to 2.0 min.", "Together these used 6.0 vCPU-hours."]}}